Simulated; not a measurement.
{"formula": "CdMnCrS4", "space_group": "Imma", "property": "magnetic ground state among collinear orders", "method": {"name": "r²SCAN", "program": "dft", "known_error": "On metals of V to Ni other than oxides and halides in our tests, it told rightly whether a magnet has a net moment or is an antiferromagnet in 82 of 96, made strong magnets' net moments 14% too large on average, and gave moments to 13 of 22 that have no magnetic order. Its competing phases and elements may have used any of our builds. Put on one zero, their energies agreed within 0.13 meV per atom in nine of ten, but about one magnetic run in fifty ended in another state."}, "notes": ["The moments are spins alone, and a site's is that within a sphere whose radius is about 0.4 of its atom's shortest bond.", "A label such as S1 counts that element's sites, in the structure's order.", "The polarisation is averaged over about 0.1 eV.", "Without a U, r²SCAN can turn an insulating sulfide or selenide with moments into a metal, as r²SCAN did GaV₄S₈ in our tests, though most such metals had no gap in HSE06 either.", "r²SCAN can give a metal moments that are too large, or that the real one lacks, and can choose the wrong order."], "caution": "Some of these results are doubtful; see the notes after them.", "structure": {"cell": {"a": 7.249, "b": 7.267, "c": 10.519}, "sites": [["Cd", "4e", 0, 0.25, 0.6291], ["Mn", "4c", 0.25, 0.25, 0.25], ["Cr", "4a", 0, 0, 0], ["S", "8h", 0, 0.0271, 0.2296], ["S", "8i", 0.221, 0.25, 0.0105]], "relaxed_in": "r²SCAN", "starting_structure": "a calculated one from the Alexandria database"}, "values": {"magnetic_order": "ferromagnetic", "kind_of_order_is_decided_in_this_method": true, "net_moment_μB_per_formula_unit": 7.0, "magnetisation_T": 0.59, "site_moments_μB": {"Mn": 3.85, "Cr": 2.78, "S1": -0.09, "S2": -0.05}, "spin_polarisation_at_fermi_level_percent": 100, "whole_band_gap_of_the_insulating_spin_eV": 1.39, "list_of_orders": [{"order": "parallel spins", "energy_meV_per_magnetic_atom": 0}, {"order": "spins opposed in all of the Mn–Mn pairs at 3.62 Å, none of the Cr–Cr pairs at 3.63 Å and half of the Cr–Mn pairs at 3.67 Å", "energy_meV_per_magnetic_atom": 21}, {"order": "spins opposed in half of the Mn–Mn pairs at 3.62 Å, none of the Cr–Cr pairs at 3.63 Å and 1/4 of the Cr–Mn pairs at 3.67 Å", "energy_meV_per_magnetic_atom": 27}, {"order": "Cr opposed to Mn (spins opposed in none of the Mn–Mn pairs at 3.62 Å, none of the Cr–Cr pairs at 3.63 Å and all of the Cr–Mn pairs at 3.67 Å)", "energy_meV_per_magnetic_atom": 43}]}, "ground_state": {"method": "r²SCAN", "program": "dft", "energy_above_hull_meV_per_atom": 30}, "notes_on_the_results": {"notes": ["By their coarse meshes of k-points, the list's energies can be several meV off.", "This is the lowest state found from 12 collinear starts. The list's distances and energies, per Mn or Cr atom, are from rougher runs with fewer k-points, on the structure relaxed from parallel spins. With the two compared states relaxed and with the full k-points, the best other state lies 15.6 meV per Mn or Cr atom higher. The list leaves out further states, from +31 up.", "It is a half-metal, with its gap in the minority spin."]}}